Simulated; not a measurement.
{"property": "binding energies and charge levels of a defect pair", "host": "silicon", "formula": "Si", "space_group": "Fd-3m", "defect": "Ge on a site of Si next to Sb on a site of Si", "symbol": "Ge_Si–Sb_Si", "method": "The defects' values and the gaps are calculated by DFT, and not measured. The main ones are the hybrid HSE06's, with r²SCAN's beside them where those were obtained. The program is the DFT code, a plane-wave PAW code, at 420 eV, with one mean-value k-point in each supercell. In every functional the cell is held at r²SCAN's lattice, and the host's sites and the distances between them are r²SCAN's. At each charge r²SCAN relaxed many starts in the small cell (sites, bonds made or broken, spins and random moves), and the best of those in the main cell. HSE06 then relaxed the best few at the charges that might be stable, with further starts where a carrier might settle on one atom. In the main cell the lowest states' energies add r²SCAN's change from that k-point to a 2×2×2 mesh. Charged cells have Kumagai and Oba's correction (Phys. Rev. B 89, 195205), by our own code, with the static permittivity. Band edges are the perfect crystal's in the same functional, a hybrid's from a coarse mesh plus r²SCAN's change to a fine one, and they aren't shifted to the measured gap. As a check of the size, r²SCAN's lowest structures were relaxed again in the large cell. There is no spin–orbit coupling, dispersion term or vibrational energy. Each run's spin is collinear and fixed. Open shells with no net spin were tried only on dangling bonds in a covalent crystal, or where some moments had turned over by themselves. Holes on separate anions were mostly tried only with parallel spins, so their net spin is undecided.", "known_error": "Against 60 measured levels of pairs, most of them in Si and none a deep one in an oxide, this method's HSE06 missed by 0.09 eV on average and by at most 0.42, so close levels or spins may be in the wrong order, and 14 of the 60 came out metastable or at or beyond a band's edge. Against 18 measured binding energies HSE06 missed by 0.21 eV on average and by at most 0.74, nearly always binding too strongly. Other functionals' values weren't checked against measurements. Levels in wide-gap oxides and nitrides are probably less sure, since they move with the share of exact exchange. The large cell moved about 95% of r²SCAN's levels and bindings by 0.09 eV or less, though it tends to move a layered host's further. Searching 61 defects again, with three times the random moves, found a lower state in HSE06 for 5 of them, by 0.2 to 0.5 eV, and at 7 of 183 stable charges.", "definitions": "The two parts are nearest neighbours of their kinds of site, and an interstitial lies beside its partner or on an atom beside it. A binding energy is the separate parts' energy less the pair's, so it's positive where they attract. At a fixed charge the parts share it in the cheapest way that their counted states allow, which may leave a hole (h⁺) or an electron (e⁻) to the crystal. At a given Fermi level each has its own stable charge, and electrons come and go at that level. A neutral defect is the lowest of its neutral state and its charged ones with their carriers given to the crystal, at the band's edge or self-trapped. Each charge has the lowest sites, shape and spin that were found for it, so a level may join states on unlike sites. Levels are thermodynamic. Stable charges, structures and unlabelled values are HSE06's. A level at or just beyond an edge is of a localised state, and may lie inside the real gap, above all where HSE06's is too narrow. Another functional's values are for the same charges, from its own valence band, and may lie outside its own gap. They're left out where no such state was obtained in it, or its lowest isn't counted. A state isn't counted if a carrier has over 30% of its weight spread on the far half of the atoms, so shallow, hydrogen-like levels are missing, and such a donor or acceptor shows as charged across the gap. Nor is one in which the host breaks down at an extreme charge, by joining its anions with more holes than the parts bring or by further atoms leaving their sites, though most that have a milder charge's shape do count, as do most pairs with v_O at +2. Such states weren't searched in full. A state's energy is its cell's less the perfect cell's, with its electrons exchanged at the valence band's top and no reservoir for its atoms. Its nearest atoms are in Å from its middle. An atom's moment is the spin in its share of the cell, which can be a neighbour's dangling bond's. A small v is a vacancy.", "notes_with_values_in_HSE06_unless_they_name_another_method": [], "band_gap_eV": {"HSE06": 1.14, "r2SCAN": 0.77}, "binding_energies": {"at_fixed_charge": [{"reaction": "Ge_Si(0) + Sb_Si(+1) → Ge_Si–Sb_Si(+1)", "binding_eV": {"HSE06": 0.02, "r2SCAN": 0.01, "r2SCAN_in_the_large_cell": 0.02}}], "by_fermi_level_in_HSE06": [{"fermi_level": "the valence band's top", "reaction": "Ge_Si(0) + Sb_Si(+1) → Ge_Si–Sb_Si(+1)", "binding_eV": {"HSE06": 0.02}}, {"fermi_level": "mid-gap", "reaction": "Ge_Si(0) + Sb_Si(+1) → Ge_Si–Sb_Si(+1)", "binding_eV": {"HSE06": 0.02}}, {"fermi_level": "the conduction band's bottom", "reaction": "Ge_Si(0) + Sb_Si(+1) → Ge_Si–Sb_Si(+1)", "binding_eV": {"HSE06": 0.02}}], "between_neutral_defects_in_HSE06": {"binding_eV": {"HSE06": 0.02}, "with_their_carriers_in_the_crystal": ["Ge_Si–Sb_Si(+1)", "Sb_Si(+1)"]}, "further_apart_in_r2SCAN": {"charge": 1, "about": "Some pairings beyond nearest neighbours, on the nearest pair's kinds of site, each relaxed once at its spin, with no search. A negative energy means that it's bound more strongly.", "pairings": [{"sites_apart_Å": 3.85, "energy_above_the_nearest_pair_eV": {"r2SCAN": 0.02}}, {"sites_apart_Å": 4.52, "energy_above_the_nearest_pair_eV": {"r2SCAN": 0.01}}, {"sites_apart_Å": 5.45, "energy_above_the_nearest_pair_eV": {"r2SCAN": 0.01}}]}}, "stable_charges_in_HSE06": [1], "charge_transition_levels": [], "parts_alone": {"Ge_Si": {"stable_charges_in_HSE06": [0], "charge_transition_levels": []}, "Sb_Si": {"stable_charges_in_HSE06": [1], "charge_transition_levels": []}}, "states": [{"method": "HSE06, with r²SCAN's change to the finer mesh in its energy", "charge": 1, "stable_for_fermi_levels_eV": [0.0, 1.14], "net_spin_μB": 0, "structure": "One Ge lies on a 4-fold site of Si, with 3 Si at 2.38 Å and 1 Sb at 2.60 Å. One Sb lies on a 4-fold site of Si, with 3 Si at 2.55 Å and 1 Ge at 2.60 Å. Those two atoms are 2.60 Å apart.", "energy_eV": {"HSE06": -9511.914}, "of_which_Kumagai_Oba_correction_eV": 0.169, "nearest_atoms": ["Ge -0.75 0.75 0.75", "Sb 0.75 -0.75 -0.75", "Si -2.04 2.04 -0.77", "Si 0.77 2.04 2.05", "Si -2.05 -0.78 2.05", "Si 2.21 -2.21 0.74", "Si -0.74 -2.22 -2.21", "Si 2.22 0.74 -2.22"]}], "search": {"charges_tried": [-1, 0, 1, 2, 3], "r2SCAN_relaxations_in_the_small_cell": 163, "r2SCAN_relaxations_in_the_main_cell": 5, "HSE06_relaxations": 1}, "host_crystal": {"lattice": "relaxed in r²SCAN", "primitive_cell_Å": ["0.0000 2.7221 -2.7221", "-2.7221 -2.7221 0.0000", "0.0000 2.7221 2.7221"], "atoms_Å": ["Si -2.0415 0.6805 -2.0416", "Si -0.6805 2.0416 2.0416"], "static_permittivity_in_r2SCAN_xx_yy_zz": [11.7, 11.7, 11.7], "supercells": {"small": {"atoms": 64, "nearest_image_Å": 10.9}, "main": {"atoms": 216, "nearest_image_Å": 16.3, "matrix": [[-3, -6, -3], [-3, 0, 3], [-3, 0, -3]], "k_point": [0.23, -0.23, -0.25]}, "large": {"atoms": 512, "nearest_image_Å": 21.8}}}, "run_times": ["search of many r²SCAN relaxations, four at a time, in the small cell, 8 runs (64 atoms): 256 to 1,155 s each on 16 vCPUs (AMD EPYC, Intel Xeon).", "r²SCAN relaxation, in the main cell, 9 runs: 70 to 190 s each on 8 vCPUs (AMD EPYC).", "HSE06 band edges, in the primitive cell (2 atoms): 7 s on 32 vCPUs (AMD EPYC).", "r²SCAN band edges, in the primitive cell, 2 runs (2 atoms): 6 to 14 s each on 32 vCPUs (AMD EPYC).", "HSE06 relaxation, in the main cell, 2 runs: 7 to 8 s each on one H100.", "r²SCAN single point, in the main cell on 2×2×2 k-points, 6 runs: 87 to 177 s each on 16 vCPUs (AMD EPYC).", "r²SCAN single point, in the main cell: 62 s on 8 vCPUs (AMD EPYC).", "r²SCAN relaxation, in the large cell: 113 s on 32 vCPUs (AMD EPYC).", "r²SCAN relaxation, in the large cell: 9 s on one H100."]}